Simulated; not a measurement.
{"material": "amorphous Y₂O₃", "defect": "La in place of Y", "method": "These results are calculated by density functional theory, in the hybrid HSE06 unless a key names another functional. The film is modelled by 6 periodic cells, with no surface, which were chosen from 12 for a low energy and a wide gap. First the learned potential PET-MAD-S 1.6 quenched them from the melt at about 600 K/ps, with springs to keep hot anions from pairing. r²SCAN then aged each by keeping whichever of over 100 local disturbances lowered it, and r²SCAN+rVV10 relaxed it to zero stress. Plain r²SCAN then relaxed its atoms once more. Each site is a random Y atom of a cell. The film only relaxes about the defect, and isn't melted or annealed with it, so an impurity that was there during growth may be bonded otherwise. Our plane-wave PAW DFT code relaxed each charge at fixed volume and spin, first in r²SCAN (500 eV) from distorted starts and from the neighbouring charges' structures, and then in HSE06 (450 eV) from the best of those, at the k-point (¼, ¼, ¼), with Γ too for the band edges. Spin–orbit coupling and zero-point motion are left out. Charged cells have Kumagai and Oba's correction, and vertical levels that of Gake et al., both in our own code, with the film's dielectric constants from perturbation theory in r²SCAN, at Γ in one to three of its cells.", "known_error": "In our tests, mostly on vacancies, H and main-group guests in oxides and nitrides, a site's thermodynamic level in HSE06 moved by 0.05 eV in VASP at the same structures (root mean square), by 0.2 in a cell four times as large, and by 0.2 with 60% more starts, which moved a mean of six sites by 0.1. Most hardly moved, and a few by 1 eV or more. Those starts moved HSE06's vertical levels by 0.4 eV, and formation energies in both HSE06 and r²SCAN by 0.2, apart from two sites in Si₃N₄. Where we compared them, HSE06's gaps of such cells lay from about 1.5 eV under measured ones (SiO₂ and AlN) to about 1 over (Nb₂O₅), so whether a level near an edge is in a real film's gap isn't settled.", "check_against_measurements": "In HSE06, eleven vertical levels in amorphous oxides were 0.9 eV from measured absorption, photoemission and detrapping energies (root mean square), which misses our bar of 0.6, though an absorption also has the attraction that these leave out. The error in a change was 1.2 eV, against 2.1 for predicting none. HSE06's thermodynamic levels in two silicate glasses failed against redox potentials in melts: under 80% of pairs were in order, and changes were worse than predicting none. A melt compensates each charge and these cells don't, and the errors follow the defect's charge, by about 1 eV for each unit.", "definitions": "A level is the Fermi level at which two relaxed charges are equal in energy, whatever barrier lies between them. A vertical level keeps the atoms of its first charge, and has no attraction between electron and hole. Each method's edges are its own highest filled and lowest empty levels of the same cell with nothing added. They can be tail states, and they and the film's own traps can lie on the miscoordinated atoms that a fast quench leaves. U is the level at which a charge gains an electron less that at which it loses one. It is given only at sites where every carrier is on or beside the defect, and the spin on the La changes in both steps with no bond between anions made or broken, so its mean needn't be the difference of the mean levels. A carrier counts as spread if under about half of it lies in a sphere of 15 atoms' volume. So small a cell can't hold a shallow, hydrogen-like state. A state with no unpaired electron is spin-restricted. Each method has its own state of each charge, which is the lowest that it found, except that one with a spread carrier has to be 0.7 eV lower to count, and one with a carrier trapped elsewhere 0.5 eV. Charges that weren't tried can be lower, as the film itself can trap further carriers. A bond is any contact within 0.45 Å of the covalent radii's sum that no third atom bridges at over 80°. Formation energies have the Fermi level at the method's own valence edge, and exchange atoms with double hcp La and hcp Y. They leave out what the glass itself gained, where undoing the defect shows a gain. If the La held all the change, its formal valence would be the charge plus 3. An atom's spin or share is that in its Voronoi cell.", "charges_tried": ["+1", "0", "−1"], "site": "6 of 6", "place_angstrom": [2.97, 6.59, 7.81], "bonds_of_the_Y_that_was_there_in_r2scan": "O at 2.12, O at 2.17, O at 2.22, O at 2.24, O at 2.31 Å", "the_host_cells_atoms_by_number_of_bonds_in_r2scan": {"O": {"3": 6, "4": 49, "5": 8}, "Y": {"5": 8, "6": 24, "7": 10}}, "structure_before_relaxing_made_from_the_r2scan_host": {"lattice_angstrom": [[11.605, -0.215, 0.183], [-0.215, 11.305, 0.391], [0.176, 0.379, 11.772]], "positions_angstrom": {"O1": [-0.41, 0.93, 12.12], "O2": [6.47, 3.55, 2.12], "O3": [4.42, 1.13, 8.62], "O4": [11.68, 0.71, 3.46], "O5": [8.88, 2.9, -0.3], "O6": [1.23, 11.81, 10.19], "O7": [3.0, 3.74, 3.3], "O8": [2.15, 9.4, 5.01], "O9": [9.16, 2.16, 5.66], "O10": [8.47, 10.74, 4.76], "O11": [7.64, 7.24, 1.96], "O12": [4.98, 7.55, 0.39], "O13": [8.04, 4.28, 8.83], "O14": [4.86, 3.92, 7.53], "O15": [8.66, 6.51, 5.47], "O16": [3.49, 5.86, 12.77], "O17": [0.85, 2.41, 6.83], "O18": [4.83, 4.09, 11.11], "O19": [11.3, 9.47, 8.98], "O20": [5.01, 6.1, 3.46], "O21": [5.11, 1.3, 1.24], "O22": [7.23, 9.46, 10.69], "O23": [4.6, -0.33, 10.94], "O24": [2.34, 4.78, 6.67], "O25": [6.36, 1.34, 4.34], "O26": [8.98, 1.95, 2.37], "O27": [11.36, -3.45, 5.2], "O28": [9.47, 0.13, 8.79], "O29": [1.27, 5.85, 9.19], "O30": [10.18, 9.02, 3.08], "O31": [7.47, 10.83, 1.96], "O32": [4.38, 6.94, 6.11], "O33": [2.37, 1.24, 0.44], "O34": [9.74, 6.92, 9.36], "O35": [5.02, 9.41, 8.68], "O36": [10.98, -0.19, 6.25], "O37": [11.0, 2.53, 9.35], "O38": [3.23, 0.76, 3.18], "O39": [2.44, 7.26, 3.02], "O40": [6.64, 6.77, 8.23], "O41": [6.85, 1.7, 10.5], "O42": [1.17, 6.44, 0.11], "O43": [11.4, 6.46, 3.01], "O44": [8.24, 9.14, 7.31], "O45": [4.02, 2.17, 5.59], "O46": [4.13, 6.34, 9.62], "O47": [10.5, 8.8, 11.59], "O48": [11.62, 3.65, 3.72], "O49": [10.12, 5.8, 12.34], "O50": [1.66, 9.56, 1.69], "O51": [8.98, 4.79, 3.36], "O52": [2.45, 3.23, 9.67], "O53": [2.2, -0.04, 7.03], "O54": [4.93, 9.97, 5.59], "O55": [4.92, 9.47, 2.63], "O56": [7.24, 1.13, 7.72], "O57": [1.97, 8.42, 8.15], "O58": [10.48, 4.89, 6.88], "O59": [6.31, 4.12, 5.04], "O60": [6.84, 8.33, 4.67], "O61": [0.95, 3.95, 12.55], "O62": [1.82, 8.77, -0.97], "O63": [6.85, 6.02, 11.0], "Y64": [6.01, 2.39, 6.48], "Y65": [12.11, 10.28, 11.99], "Y66": [0.63, 9.45, 6.77], "Y67": [9.24, 9.2, 9.6], "Y68": [9.89, -0.1, 2.38], "Y69": [11.25, 1.9, 5.21], "Y70": [7.95, 2.93, 3.99], "Y71": [4.27, 2.02, 10.8], "Y72": [4.12, 8.07, 4.18], "Y73": [10.21, 3.65, 1.7], "Y74": [6.04, 11.23, 9.72], "Y75": [6.54, 8.94, 1.12], "Y76": [1.57, 5.32, 2.31], "Y77": [12.02, 4.1, 8.07], "Y78": [7.13, 6.16, 3.88], "Y79": [2.92, 10.37, 9.27], "Y80": [4.12, 4.8, 5.22], "Y81": [8.73, 6.05, 7.61], "Y82": [3.48, 10.9, 1.71], "Y83": [4.79, 2.4, 3.14], "Y84": [0.05, 0.7, 8.11], "Y85": [0.46, 7.74, 9.99], "Y86": [3.21, 11.25, 5.59], "Y87": [0.73, 8.62, 3.51], "Y88": [3.0, 2.51, 7.56], "Y89": [2.8, 7.74, 0.74], "Y90": [7.24, 1.73, 0.84], "Y91": [6.44, 10.56, 4.01], "Y92": [8.85, 5.36, 10.76], "Y93": [1.61, 2.08, 2.36], "Y94": [0.57, 1.98, -0.86], "Y95": [9.12, 8.68, 5.16], "Y96": [5.59, 5.66, 12.82], "Y97": [9.82, 7.26, 1.63], "Y98": [5.84, 4.81, 9.26], "Y99": [2.65, 5.15, 10.88], "Y100": [10.55, 5.49, 4.78], "Y101": [6.04, 8.44, 6.84], "Y102": [8.75, 2.23, 9.43], "Y103": [8.59, 11.41, 6.92], "Y104": [5.78, 7.83, 10.08], "La105": [2.97, 6.59, 7.81]}}, "gap_in_hse06_ev": 5.1, "gap_in_r2scan_ev": 4.08, "levels": [{"charges": "+1/0", "above_valence_edge_in_hse06_ev": 1.01, "below_conduction_edge_in_hse06_ev": 4.09, "above_valence_edge_in_r2scan_ev": 0.28, "notes_on_hse06": ["Here a carrier lies mainly on the film's atoms beyond the defect's first neighbours at charge +1, in a trap that the film has anyway or that the defect made."]}, {"charges": "0/−1", "above_valence_edge_in_hse06_ev": 4.64, "below_conduction_edge_in_hse06_ev": 0.46, "above_valence_edge_in_r2scan_ev": 3.82, "notes_on_hse06": ["Here a carrier lies mainly on the film's atoms beyond the defect's first neighbours at charge −1, in a trap that the film has anyway or that the defect made."]}], "states_in_hse06": [{"charge": "+1", "unpaired_electrons": 1, "carriers": "some trapped elsewhere in the film", "lowest_of_the_charges_tried_at_fermi_levels": "below 1.01 eV", "formation_energy_in_r2scan_ev": 0.5, "correction_included_in_hse06_ev": 0.16, "bonds_of_the_added_La": "O at 2.22, O at 2.29, O at 2.33, O at 2.34, O at 2.50 Å", "atoms_with_most_spin": [{"atom": "O42", "spin": 0.68, "from_the_added_atom_angstrom": 4.6, "bonds": "Y at 2.24, Y at 2.33, Y at 2.37, Y at 2.77 Å"}, {"atom": "O16", "spin": 0.3, "from_the_added_atom_angstrom": 5.0, "bonds": "Y at 2.19, Y at 2.19, Y at 2.21, Y at 2.30 Å"}], "other_minima": [{"uncorrected_energy_over_this_in_hse06_ev": 0.35, "unpaired_electrons": 1}, {"uncorrected_energy_over_this_in_hse06_ev": 0.68, "unpaired_electrons": 1}], "unpaired_electrons_tried_in_either_method": [1], "starts": {"HSE06": 3, "r²SCAN": 9}, "largest_force_ev_per_angstrom": 0.021, "relaxed_positions_of_atoms_that_moved_over_0.15_angstrom": {"O16": [3.36, 5.93, 12.7], "O32": [4.53, 6.9, 5.96], "O42": [1.29, 6.3, 0.32], "Y85": [0.36, 7.83, 9.83]}}, {"charge": "0", "unpaired_electrons": 0, "lowest_of_the_charges_tried_at_fermi_levels": "above 1.01 eV and below 4.64 eV", "formation_energy_in_r2scan_ev": 0.79, "bonds_of_the_added_La": "O at 2.21, O at 2.29, O at 2.33, O at 2.34, O at 2.47 Å", "unpaired_electrons_tried_in_either_method": [0], "starts": {"HSE06": 1, "r²SCAN": 8}, "largest_force_ev_per_angstrom": 0.016, "relaxed_positions_of_atoms_that_moved_over_0.15_angstrom": {"O32": [4.52, 6.91, 5.96]}}, {"charge": "−1", "unpaired_electrons": 1, "carriers": "some trapped elsewhere in the film", "lowest_of_the_charges_tried_at_fermi_levels": "above 4.64 eV", "formation_energy_in_r2scan_ev": 4.61, "correction_included_in_hse06_ev": 0.02, "bonds_of_the_added_La": "O at 2.21, O at 2.31, O at 2.33, O at 2.35, O at 2.46 Å", "atoms_with_most_spin": [{"atom": "Y76", "spin": 0.17, "from_the_added_atom_angstrom": 5.6, "bonds": "O at 2.18, O at 2.22, O at 2.30, O at 2.32, O at 2.47, O at 2.63, O at 2.75 Å"}, {"atom": "Y80", "spin": 0.17, "from_the_added_atom_angstrom": 3.4, "bonds": "O at 2.30, O at 2.33, O at 2.36, O at 2.37, O at 2.45, O at 2.65, O at 2.81 Å"}, {"atom": "O39", "spin": 0.11, "from_the_added_atom_angstrom": 5.0, "bonds": "Y at 2.17, Y at 2.22, Y at 2.22, Y at 2.22 Å"}], "unpaired_electrons_tried_in_either_method": [1], "starts": {"HSE06": 2, "r²SCAN": 9}, "largest_force_ev_per_angstrom": 0.03, "relaxed_positions_of_atoms_that_moved_over_0.15_angstrom": {"O14": [4.94, 3.81, 7.65], "O24": [2.45, 4.6, 6.79], "O32": [4.59, 6.89, 6.0], "O39": [2.49, 7.41, 2.82], "Y76": [1.67, 5.37, 2.48]}}]}